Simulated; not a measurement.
{"reaction": "[MoO₄]²⁻ + C₂H₅NO₂ ⇌ [MoO₃(C₂H₄NO₂)(OH)]²⁻", "what": "Exchange of hydroxide, oxide or water for C₂H₅NO₂, to give Mo(VI) with 1 × glycinate, at a net charge of −2", "ligand": {"name": "glycinate", "as_a_neutral_molecule": "C₂H₅NO₂", "SMILES_without_its_movable_protons,_and_with_its_donors_numbered": "[NH2:1]CC([O-:2])=[O:3]"}, "about": "An equilibrium in water at 25 °C and infinite dilution, of the sort that decides what wet etches, cleans and polishes dissolve and keep in solution. A complex here has one central atom, and is given in its lowest form found, with whatever number of bound waters that has. Ions and ligands are crossed to fill series, so many of these species would really precipitate, polymerise or react further, or form too slowly to be seen, and none of that is considered.", "series": ["Exchange of hydroxide, oxide or water for C₂H₅NO₂, to give M(VI) with 1 × glycinate, at a net charge of −2", "Exchange of hydroxide, oxide or water for L, with a charge of 0, to give Mo(VI) with 1 × L, at a net charge of −2", "Exchange of hydroxide, oxide or water for C₂H₅NO₂, to give Mo(VI) with n × glycinate, at a net charge of −2", "Exchange of hydroxide, oxide or water for C₂H₅NO₂, to give Mo(VI) with 1 × glycinate, at a net charge of q"], "method": {"solvent": "There are two models of the water, both inside a continuum. The fuller one gives each solute 12 explicit outer waters, beyond any that are bound to its centre. The other has no outer waters. The continuum has no hydrogen bonds, and hydrates small or highly charged ions too weakly, so without outer waters a reaction that neutralises charge is often too favourable by many powers of ten.", "structures": "The learned potential OrbMol-v2, with a cheap continuum and corrections from DFT, searched the number of bound waters, the donors, the protons' places, the shape and the conformation. The lowest forms were then relaxed in B3LYP-D4 by PySCF, in C-PCM water with SMD's radii, with def2-SVP on H to F, def2-TZVP on heavier atoms (less the main groups' f functions), and diffuse functions on N, chalcogens and halogens. They were ranked by their free energy in ωB97M-V, the main method, less 8 kJ/mol for each bound water, which is our estimate of its gain from outer waters. The lowest was given outer waters, as were any close second and any likely form with one or two more bound waters, which may last only among outer ones. The lowest of those was then taken, by that method and the potential's vibrations, or by DFT's own where those were in doubt. It's used in every method. The model with no outer waters uses the form from which that cluster was begun, which needn't be its own lowest. Except under its clusters, a species is described below as it is with no outer waters.", "outer_waters": "The learned potential searched about 250 arrangements of the outer waters on that form, and B3LYP-D4 relaxed the whole of the likeliest cluster in which the solute keeps its protons and ligands. Its vibrations are from one-sided differences of DFT's forces, less the potential's estimate of their anharmonic error. A solute X has the chemical potential of X(H₂O)₁₂, less that of (H₂O)₁₂ at a twelfth of the liquid's concentration. One minimum so stands for the liquid's many arrangements. Bound waters may come off as it relaxes, which leaves more than 12 outer ones, and those further ones are subtracted at water's own chemical potential. The solute's conformation isn't searched again among the waters, so it may keep an inner hydrogen bond that they would really open. A free ligand, or an ion with only water's ligands, usually has the mean of two or three independent searches. Any CCSD(T) value with outer waters is ωB97M-V's, plus what CCSD(T) changes in the reaction without them, in which each proton is for this counted as H₃O⁺ less H₂O. There is none if a species has another form among the waters.", "free_energies": "All methods share the terms for nuclear motion: a rigid rotor with B3LYP-D4's unscaled harmonic vibrations, from differences of its forces, with Grimme's free-rotor entropy for modes under about 100 cm⁻¹. Small imaginary wavenumbers, which waters' nearly free turns often give, count as real. The terms include the spin's multiplicity and the symmetry number, which for a complex and its clusters is that of its donors on the nearest ideal polyhedron, halved if it's chiral and its ligand isn't. A linear complex has the whole molecule's, if that is larger. Other forms, conformers and orbital degeneracy aren't counted. Solutes are at 1 mol/L, and water is the pure liquid.", "stand_ins": "So it searched again, with a closed-shell element standing in for the centre, for the forms and outer waters of [MoO₄]²⁻, and for the forms and outer waters of [MoO₃(C₂H₄NO₂)(OH)]²⁻. DFT relaxed both results with the real element, and the second was taken if it was clearly lower or a new form.", "energies": "Final energies are single points by PySCF, in the def2-TZVPD basis with density fitting, in SMD's continuum of water at 25 °C, with SMD18's radii for Br and I and at least 2 Å for each metal. Elements past Kr have def2's scalar-relativistic core potentials, and there is no other relativity, no spin–orbit coupling and no counterpoise correction. The second continuum is C-PCM, with 1.2 times the van der Waals radii (1.32 Å for H, and at least 2.4 Å for metals) and no surface tensions. The values in a vacuum are on the same structures. There most ions with two or more negative charges don't bind their last electrons, which only the basis holds in. CCSD(T) is a composite estimate of its basis limit in a vacuum, with ωB97M-V's solvation energy added: Hartree–Fock in quadruple zeta, MP2's correlation extrapolated from triple and quadruple zeta (both by PySCF), and Psi4's DLPNO-CCSD(T) less its local MP2 in triple zeta, with its normal cut-offs, but for a tight one on pairs and looser ones on triples. The bases are jun-cc-pV(n+d)Z for H, B to F and Al to Cl, cc-pwCVnZ for the d block, and aug-cc-pwCVnZ less its highest diffuse shell for the heavier p block, with core potentials from Cu on. The d block's outer cores and the heavier p block's d shells are correlated, and other cores are frozen. On 14 small reactions of ours, the local approximation was 0.014 eV (0.6% of their mean size) from canonical CCSD(T) on average, and at most 0.04 eV (3%), and bound every complex a little too weakly. The local approximation can err more for a metal's oxo ions than for other species. On seven such reactions it was within 0.04 eV of canonical CCSD(T) for four, and off by 1.0, 2.2 and 2.3 powers of ten for the rest, the last being for HMnO₄'s pKa with no outer waters, which it puts at −2.0 against the canonical −4.3 (about 50% off).", "water": "With outer waters, a water molecule's chemical potential is the step from (H₂O)₁₂ to (H₂O)₁₃, by the means of about 16 searches of each. Without them, it's that of one molecule in the continuum, at 55.34 mol/L.", "properties": "Charges, spins and Wiberg's bond orders are of ωB97M-V's orbitals in SMD, in intrinsic atomic orbitals that are built on the free atoms' Hartree–Fock orbitals. The frontier levels are that calculation's too, where the lowest empty one is often a diffuse state, and the dipole is about the centre of mass.", "tests": "Of 464 species that were searched again with twice the starts, 13 came out over 14 kJ/mol lower with outer waters, which is 2.5 powers of ten in a constant, and 13 as much higher. The largest fall was 25 kJ/mol. Of 925 searches of outer waters on ions that had several, 1 ended over 25 kJ/mol above their middle one, or the lower of two. Such a stray is left out, but wouldn't be noticed in a complex with a ligand, which nearly always has only one. In 189 reactions with no outer waters, ωB97M-V/def2-QZVPPD was 2.9 kJ/mol from the main method on average (4.2% of their free energies' mean size). In 189 reactions with no outer waters, ωB97M-V by Psi4 was 0.9 kJ/mol from the main method on average (1.3% of their free energies' mean size).", "runs": "The runs below include those on rival forms, whose warnings needn't apply to the forms that are used."}, "results": [{"model": "with 12 outer waters", "equation": "[MoO₄]²⁻ + C₂H₅NO₂ ⇌ [MoO₃(C₂H₄NO₂)(OH)]²⁻", "known_error": "We found too few measured constants of this sort to check it. As a rough guide, this is the check of our binding constants. Against 553 binding constants that were measured, or follow from measured constants, ωB97M-V's values with 12 outer waters were 2.5 powers of ten off on average (50% of their mean size), with a mean error of +1.8.", "scatter": "Independent searches of one solute's outer waters scatter by about 6 kJ/mol, which here is a standard deviation of about 1.3 in the value.", "log₁₀ K of exchange": {"ωB97M-V": -6.7, "PBE0-D3(BJ)": -8.7, "r²SCAN-D4": -8.8, "CCSD(T)": -6.6}, "agreement": "The 4 methods agree in sign, and span 2.2, or 33% of ωB97M-V's value. They share the structures and the model of the water, whose errors aren't in that spread."}, {"model": "with no outer waters", "equation": "[MoO₄]²⁻ + C₂H₅NO₂ ⇌ [MoO₃(C₂H₄NO₂)(OH)]²⁻", "known_error": "We found too few measured constants of this sort to check it. As a rough guide, this is the check of our binding constants. Against 553 binding constants that were measured, or follow from measured constants, ωB97M-V's values with no outer waters were 9.3 powers of ten off on average (185% of their mean size), with a mean error of +9.3.", "log₁₀ K of exchange": {"ωB97M-V": -3.4, "PBE0-D3(BJ)": -3.8, "r²SCAN-D4": -3.4, "LC-ωPBE-D3(BJ)": -3.8, "CCSD(T)": -3.4}, "agreement": "The 5 methods agree in sign, and span 0.4, or 12% of ωB97M-V's value. They share the structures and the model of the water, whose errors aren't in that spread.", "in_another_continuum": {"ωB97M-V in C-PCM": 1.4}}], "free_energy's_parts_kJ_per_mol": {"ωB97M-V energy in a vacuum": -339.2, "ωB97M-V SMD solvation": 318.8, "B3LYP-D4 nuclear motion, with spin and symmetry": 39.8, "total with no outer waters": 19.4, "ωB97M-V change to the model with outer waters": 18.5, "total with 12 outer waters": 38.0}, "second_search": {"about": "The species were searched again, with twice the starts and other random numbers, and their outer waters once more. The record's other values are the first search's.", "equation": "[MoO₄]²⁻ + C₂H₅NO₂ ⇌ [MoO₃(C₂H₄NO₂)(OH)]²⁻", "ωB97M-V's log₁₀ K of exchange": {"with 12 outer waters": -5.5, "with no outer waters": -3.4}, "ωB97M-V_free_energy_above_the_first_search's_form_with_no_outer_waters_kJ_per_mol": {"[MoO₄]²⁻": 0.0, "C₂H₅NO₂": -0.4, "[MoO₃(C₂H₄NO₂)(OH)]²⁻": -0.5}}, "species": [{"species": "[MoO₄]²⁻", "spin": "singlet", "coordination_number": 4, "shape": "tetrahedral", "bonds_to_the_centre": [{"donor": "O", "B3LYP-D4_lengths_Å": [1.773, 1.773, 1.773, 1.774], "ωB97M-V_bond_orders": [1.31, 1.31, 1.31, 1.31]}], "ωB97M-V_charges_e": {"Mo": 1.81, "O, on average": -0.95}, "ωB97M-V_levels_eV": {"highest filled": -9.638, "lowest empty": 1.028}, "ωB97M-V_dipole_D": 0.01, "ωB97M-V_SMD_solvation_energy_kJ_per_mol": -935.3, "CCSD_T1_diagnostic": 0.0265, "B3LYP-D4_zero_point_energy_kJ_per_mol": 28.4, "B3LYP-D4_symmetric_stretch_of_the_bonds_to_the_centre_cm⁻¹": 895, "symmetry_number": 12, "searched": {"relaxations by the learned potential": 528, "constitutions ranked by DFT": 19, "forms that DFT began to relax": 13}, "its_clusters_with_outer_waters": [{"hydrogen_bonds_given_to_the_outer_waters": 0, "hydrogen_bonds_taken_from_them": 9, "ωB97M-V_charge_on_them_e": -0.6, "B3LYP-D4_bonds_to_the_centre_Å": {"O": [1.754, 1.773, 1.779, 1.782]}, "ωB97M-V_chemical_potential_less_that_with_no_outer_waters_kJ_per_mol": -24.2}, {"hydrogen_bonds_given_to_the_outer_waters": 0, "hydrogen_bonds_taken_from_them": 8, "ωB97M-V_charge_on_them_e": -0.53, "B3LYP-D4_bonds_to_the_centre_Å": {"O": [1.768, 1.772, 1.774, 1.775]}, "ωB97M-V_chemical_potential_less_that_with_no_outer_waters_kJ_per_mol": -25.8}, {"hydrogen_bonds_given_to_the_outer_waters": 0, "hydrogen_bonds_taken_from_them": 9, "ωB97M-V_charge_on_them_e": -0.59, "B3LYP-D4_bonds_to_the_centre_Å": {"O": [1.753, 1.766, 1.784, 1.785]}, "ωB97M-V_chemical_potential_less_that_with_no_outer_waters_kJ_per_mol": -27.0}]}, {"species": "C₂H₅NO₂", "spin": "singlet", "the_ligands'_movable_protons_are_on": {"amine N": 1}, "most_positive_proton": {"on": "N", "ωB97M-V_charge_e": 0.39, "B3LYP-D4_bond_length_Å": 1.029}, "ωB97M-V_most_negative_donor's_charge_e": -0.76, "ωB97M-V_levels_eV": {"highest filled": -9.966, "lowest empty": 1.012}, "ωB97M-V_dipole_D": 15.44, "ωB97M-V_SMD_solvation_energy_kJ_per_mol": -195.6, "CCSD_T1_diagnostic": 0.016, "B3LYP-D4_zero_point_energy_kJ_per_mol": 213.5, "symmetry_number": 1, "searched": {"relaxations by the learned potential": 264, "constitutions ranked by DFT": 4, "forms that DFT began to relax": 11}, "its_clusters_with_outer_waters": [{"hydrogen_bonds_given_to_the_outer_waters": 3, "hydrogen_bonds_taken_from_them": 3, "ωB97M-V_charge_on_them_e": -0.06, "ωB97M-V_chemical_potential_less_that_with_no_outer_waters_kJ_per_mol": -8.4}, {"hydrogen_bonds_given_to_the_outer_waters": 2, "hydrogen_bonds_taken_from_them": 3, "ωB97M-V_charge_on_them_e": -0.11, "ωB97M-V_chemical_potential_less_that_with_no_outer_waters_kJ_per_mol": -5.4}, {"hydrogen_bonds_given_to_the_outer_waters": 3, "hydrogen_bonds_taken_from_them": 5, "ωB97M-V_charge_on_them_e": -0.12, "ωB97M-V_chemical_potential_less_that_with_no_outer_waters_kJ_per_mol": -6.4}]}, {"species": "[MoO₃(C₂H₄NO₂)(OH)]²⁻", "spin": "singlet", "coordination_number": 5, "shape": "distorted trigonal bipyramidal", "opposite_each_other": ["O and amine N of C₂H₄NO₂"], "bonds_to_the_centre": [{"donor": "amine N of C₂H₄NO₂", "B3LYP-D4_lengths_Å": [2.578], "ωB97M-V_bond_orders": [0.17]}, {"donor": "O", "B3LYP-D4_lengths_Å": [1.749, 1.749, 1.751], "ωB97M-V_bond_orders": [1.49, 1.43, 1.42]}, {"donor": "OH", "B3LYP-D4_lengths_Å": [1.926], "ωB97M-V_bond_orders": [0.72]}], "ωB97M-V_charges_e": {"Mo": 1.83, "C₂H₄NO₂": -0.79, "O, on average": -0.84, "OH": -0.54}, "most_positive_proton": {"on": "O", "ωB97M-V_charge_e": 0.37, "B3LYP-D4_bond_length_Å": 0.999}, "ωB97M-V_levels_eV": {"highest filled": -9.492, "lowest empty": 0.991}, "ωB97M-V_dipole_D": 7.29, "ωB97M-V_SMD_solvation_energy_kJ_per_mol": -812.1, "CCSD_T1_diagnostic": 0.0227, "B3LYP-D4_zero_point_energy_kJ_per_mol": 241.3, "symmetry_number": 1, "searched": {"relaxations by the learned potential": 1232, "constitutions ranked by DFT": 123, "forms that DFT began to relax": 35}, "B3LYP-D4_harmonic_wavenumbers_cm⁻¹": "42 54 110 149 156 178 228 270 281 303 333 334 359 484 539 592 638 681 780 823 832 899 914 947 1053 1078 1098 1175 1294 1366 1415 1458 1572 1588 3029 3088 3149 3486 3560", "B3LYP-D4_atoms_Å": "Mo 0.000 0.000 0.000; N -1.960 0.589 1.567; C -3.279 -0.043 1.463; C -4.161 0.520 0.345; O -5.330 0.064 0.269; O -3.678 1.403 -0.426; H -1.525 0.292 2.442; H -2.065 1.603 1.642; H -3.858 0.043 2.400; H -3.147 -1.120 1.273; O 1.235 -0.269 -1.208; O 0.835 0.807 1.311; O -0.529 -1.603 0.459; O -1.141 1.072 -1.122; H -2.073 1.244 -0.806", "its_clusters_with_outer_waters": [{"hydrogen_bonds_given_to_the_outer_waters": 0, "hydrogen_bonds_taken_from_them": 10, "ωB97M-V_charge_on_them_e": -0.63, "B3LYP-D4_bonds_to_the_centre_Å": {"amine N of C₂H₄NO₂": [2.573], "O": [1.736, 1.743, 1.77], "OH": [1.928]}, "ωB97M-V_chemical_potential_less_that_with_no_outer_waters_kJ_per_mol": -13.9}], "the_first_cluster's_B3LYP-D4_atoms_Å": "Mo 0.000 0.000 0.000; N -1.255 1.566 1.610; C -2.670 1.345 1.906; C -3.600 1.583 0.724; O -4.779 1.157 0.821; O -3.154 2.228 -0.277; H -0.724 1.420 2.470; H -1.092 2.540 1.350; H -3.036 2.005 2.715; H -2.809 0.313 2.253; O 0.830 -0.890 -1.248; O 1.307 0.507 1.081; O -1.055 -1.157 0.749; O -0.790 1.307 -1.177; H -1.643 1.703 -0.856; O -2.899 -2.431 2.440; H -3.723 -1.894 2.432; H -2.276 -1.955 1.853; O 1.243 0.855 3.853; H 1.307 0.652 2.894; H 1.108 1.827 3.871; O -5.285 -0.935 2.487; H -6.010 -1.424 2.070; H -5.131 -0.154 1.896; O 1.917 3.237 1.119; H 1.763 2.267 1.106; H 1.383 3.561 0.352; O 3.770 -4.121 -0.652; H 3.702 -3.160 -0.883; H 4.608 -4.408 -1.045; O 3.982 0.031 1.034; H 4.408 0.887 0.877; H 3.017 0.237 1.091; O -2.044 4.744 0.073; H -2.485 3.870 -0.033; H -2.577 5.360 -0.450; O 0.348 3.884 -1.061; H 0.064 2.955 -1.209; H -0.463 4.303 -0.690; O 0.843 3.662 3.584; H -0.113 3.790 3.489; H 1.184 3.598 2.655; O 3.528 -1.459 -1.278; H 2.563 -1.275 -1.343; H 3.805 -0.936 -0.490; O -4.473 2.949 -2.550; H -3.998 2.700 -1.717; H -4.521 3.916 -2.529; O -6.604 1.628 -1.207; H -6.035 2.131 -1.825; H -5.985 1.440 -0.463"}], "run_times": ["a search by a learned potential (OrbMol-v2, with a cheap continuum), with single points by B3LYP-D4 in C-PCM water in PySCF, 6 runs (3 to 21 atoms): 18 to 408 s each on 8 vCPUs (AMD EPYC, Intel Xeon).", "relaxation of the likeliest forms by B3LYP-D4 in C-PCM water, in PySCF, 10 runs (3 to 10 atoms): 17 to 224 s each on 4 vCPUs (AMD EPYC).", "a search by a learned potential (OrbMol-v2, with a cheap continuum), with single points and forces by B3LYP-D4 in C-PCM water in PySCF, 3 runs (14 to 21 atoms): 142 to 698 s each on 8 vCPUs (AMD EPYC).", "relaxation of the likeliest forms by B3LYP-D4 in C-PCM water, in PySCF, 17 runs (11 to 18 atoms): 102 to 679 s each on 8 vCPUs (AMD EPYC, Intel Xeon).", "a search by a learned potential (OrbMol-v2, with a cheap continuum and a closed-shell stand-in for the centre), with single points by B3LYP-D4 in C-PCM water in PySCF, 2 runs (11 to 21 atoms): 65 to 441 s each on 8 vCPUs (AMD EPYC, Intel Xeon).", "a search by a learned potential (OrbMol-v2, with a cheap continuum and a closed-shell stand-in for the centre), with single points and forces by B3LYP-D4 in C-PCM water in PySCF, 3 runs (14 to 21 atoms): 167 to 1,145 s each on 8 vCPUs (AMD EPYC, Intel Xeon).", "vibrations by B3LYP-D4 in C-PCM water, in PySCF, 5 runs (3 to 10 atoms): 5 to 95 s each on 4 vCPUs (AMD EPYC).", "def2-TZVPD single points in PySCF, in four functionals in SMD water, and in ωB97M-V also in C-PCM and a vacuum, 11 runs (3 to 18 atoms): 11 to 941 s each on 4 vCPUs (AMD EPYC, Intel Xeon).", "a search for forms with more bound waters by a learned potential (OrbMol-v2, with a cheap continuum), with single points by B3LYP-D4 in C-PCM water in PySCF, 4 runs (11 to 21 atoms): 34 to 151 s each on 8 vCPUs (AMD EPYC, Intel Xeon).", "a search of outer waters by a learned potential (OrbMol-v2, with a cheap continuum), 10 runs (41 to 51 atoms): 338 to 1,175 s each on 32 vCPUs (AMD EPYC, Intel Xeon).", "relaxation with outer waters by B3LYP-D4 in C-PCM water, in PySCF, 16 runs (41 to 51 atoms): 357 to 2,511 s each on 16 vCPUs (AMD EPYC, Intel Xeon).", "a search of outer waters by a learned potential (OrbMol-v2, with a cheap continuum), with a closed-shell stand-in for the centre, 6 runs (41 to 51 atoms): 423 to 1,504 s each on 32 vCPUs (AMD EPYC, Intel Xeon).", "vibrations with outer waters by B3LYP-D4 in C-PCM water, in PySCF, 12 runs (41 to 51 atoms): 1,362 to 2,686 s each on 32 vCPUs (AMD EPYC, Intel Xeon).", "def2-TZVPD single points in PySCF, in three functionals in SMD water, 10 runs (41 to 51 atoms): 561 to 1,640 s each on 16 vCPUs (AMD EPYC, Intel Xeon).", "vibrations by B3LYP-D4 in C-PCM water, in PySCF, 4 runs (15 to 18 atoms): 191 to 610 s each on 16 vCPUs (AMD EPYC, Intel Xeon).", "a search by a learned potential (OrbMol-v2, with a cheap continuum), with single points by B3LYP-D4 in C-PCM water in PySCF, 5 runs (10 to 21 atoms): 70 to 324 s each on 16 vCPUs (AMD EPYC).", "a search by a learned potential (OrbMol-v2, with a cheap continuum), with single points and forces by B3LYP-D4 in C-PCM water in PySCF, 3 runs (14 to 21 atoms): 121 to 622 s each on 16 vCPUs (Intel Xeon).", "a search by a learned potential (OrbMol-v2, with a cheap continuum and a closed-shell stand-in for the centre), with single points by B3LYP-D4 in C-PCM water in PySCF, 2 runs (14 to 21 atoms): 54 to 315 s each on 16 vCPUs (AMD EPYC).", "a search by a learned potential (OrbMol-v2, with a cheap continuum and a closed-shell stand-in for the centre), with single points and forces by B3LYP-D4 in C-PCM water in PySCF, 3 runs (14 to 21 atoms): 186 to 785 s each on 16 vCPUs (AMD EPYC, Intel Xeon)."]}